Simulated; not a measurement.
{"fragment": "Ru(acac)3", "formula": "RuC15H21O6", "covered_by": "NH*, 9 in the cell, or 5.7 a nm²", "abbreviations": {"acac": "acetylacetonate, C5H7O2"}, "face": "Ru(0001)", "about": "Part of a network of reactions for the thermal atomic layer deposition of Ru on itself. The slab was cut from the crystal at rev-vdW-DF2's lattice (a = 2.711, c = 4.276 Å), and is 6.4 Å thick, with its lowest 50% of atoms held. In rev-vdW-DF2's tests of this slab with Cl, CO and an adatom, a finer k-mesh than the energies' moved an energy of adsorption by up to 0.01 eV (0.5%), a wider cell (where the site was the same) by 0.01 eV (0.6%), and more held layers by 0.07 eV (3.3%), where the percentages are of those energies' mean size.", "method": "Plane-wave PAW DFT in our DFT code. rev-vdW-DF2 made the structures and vibrations, from starts that learned potentials proposed, and r²SCAN+rVV10, optB88-vdW and RPBE are single points on those structures. optB88-vdW is close kin to rev-vdW-DF2, so their agreement shows little. RPBE has no dispersion, so it binds large fragments too weakly, to the slab and to each other. A star marks what is adsorbed. Energies are electronic, with no zero-point energy unless they say so. PET-MAD ran with D3 dispersion. The slab is Ru100, with its lowest 50 atoms held, in a cell of 1.59 nm² by 27.5 Å, with a dipole correction. Its k-mesh is 2×2 shifted for structures and 3×3 shifted for energies, which are extrapolated from a Gaussian smearing of 0.2 eV. Each energy had a search for lower electronic states. rev-vdW-DF2's also tested for a magnet, and the other methods have spin only where it found one. In a bond or a structure the slab's atoms are marked (s) and the layer's (l), and z is from the slab's highest atom under the layer alone. Atoms count as bonded within 1.22 times the sum of their covalent radii plus 0.1 Å, and hollows of different stacking aren't told apart. Wavenumbers are with the slab held still, so by the reduced mass the stretch of a bond to one of its atoms is too low, by up to about half where that atom is much the lighter. The layer is held still too, so the stretch of a heavy atom's bond to one of its light atoms can be several times too low. The layer's copies are spectators, and whatever the equation names is added to them. Every structure has that same count, which stay whole on the slab but are arranged anew, and its energy is taken against the layer alone, as its own search arranged it, which needn't be the lowest way. What is added can squeeze the spectators into the rest of a small cell, which can cost more than on a wide face at this coverage. Only a metal atom that is added, bare or in a complex, may bond to spectators, and not if one of its ligands is their like. Any other bond to one counts as another species, and so as another step. Whether such a layer would form, or last at a process's temperature, isn't tested here.", "the_layer_alone_in_rev-vdW-DF2": {"copies_by_their_bonds": {"N to 3 Ru": 9}}, "known_errors": ["Against 9 binding energies of H, O and small molecules on Ru, Rh and Ir, derived from measurements, the mean absolute error was 0.33 eV (29% of the mean size) in rev-vdW-DF2, 0.49 (43%) in r²SCAN+rVV10, 0.33 (29%) in optB88-vdW and 0.29 (25%) in RPBE. In rev-vdW-DF2, all of them were too strong. RPBE's error is mostly that of NH₃ and two alkanes, which it binds too weakly or not at all. In rev-vdW-DF2, 7 differences between them of over 0.2 eV (0.61 on average) were 25% off, and 100% had the right sign. So rev-vdW-DF2 missed our pass mark (0.2 eV and 25%, with differences under 50% off and 85% right in sign). Trends between faces are barely tested. No measured case had a halogen, a precursor or a large ligand, or was on Mo or a compound.", "In all 26 whole reactions that were checked against tabulated enthalpies (of metal halides, carbonyls and RuO₄), all four methods put the way from the gaseous precursor to the film too far uphill, by a mean 1.6 to 1.9 eV a molecule (47% to 57% of the mean size). Their spread doesn't show this error, and how it's shared among the steps is unknown.", "That check is of clean faces. Among spectators only two values were checked, water's binding among O on Ru and CO's barrier to burning among O on Rh (with 0.44 of a layer, against the measured 0.5), and the mean absolute error was 0.18 eV (20% of the mean size) in rev-vdW-DF2, 0.33 (37%) in r²SCAN+rVV10, 0.18 (21%) in optB88-vdW and 0.27 (30%) in RPBE. These are too few for a pass.", "A lower arrangement may exist. A fragment that is no step's reactant has seldom had such a start.", "Of 161 random states and tops on covered faces, a search twice as long from another seed found one lower by over 0.1 eV for 29 (18%), by 1.12 eV at most, and only a higher one for 25. It found one for 1 of the 2 that had none.", "In 14 random cases with no spin in the narrower cells, VASP's r²SCAN+rVV10 gave the saddles' heights over their two ends within 0.008 eV of this program's on average (1.0% of their mean size), and 0.04 eV at worst."], "search": "The learned potential PET-MAD relaxed 56 starts, and then 32 changes to the lowest. The starts brought the free molecule down onto the layer or into a hole in it, or took its poses from the clean face, so a lower form may lie behind a barrier. Another learned potential relaxed the lowest again. DFT relaxed 6 of the proposed structures. The given state is from one that was taken from the path of a step.", "reaction": "Ru(acac)3(g) → Ru(acac)3*", "its_energy_eV": {"covered": {"rev-vdW-DF2": -2.11, "r²SCAN+rVV10": -2.7, "optB88-vdW": -2.08, "RPBE": 2.5, "range": "5.20 eV, 222% of their mean size (0.62 eV without RPBE)", "signs": "differ, but only by RPBE's"}, "clean": {"rev-vdW-DF2": -3.3, "r²SCAN+rVV10": -3.88, "optB88-vdW": -3.23, "RPBE": 1.01}}, "rise_from_the_clean_face_eV": {"rev-vdW-DF2": 1.19, "r²SCAN+rVV10": 1.18, "optB88-vdW": 1.15, "RPBE": 1.49, "range": "0.34 eV, 27% of their mean size (0.04 eV without RPBE)", "signs": "agree"}, "in_rev-vdW-DF2": {"bonded": "C to 1 Ru (×4); O to 1 Ru (×3)", "bonded_on_the_clean_face": "Ru to 1 Ru; C to 1 Ru (×5); O to 1 Ru (×3)", "bonds_to_the_slab_Å": {"C6–Ru(s)": [2.51], "O7–Ru(s)": [2.1], "C8–Ru(s)": [2.18], "O15–Ru(s)": [2.15], "C34–Ru(s)": [2.2], "O35–Ru(s)": [2.03], "C36–Ru(s)": [2.24]}, "own_bonds_Å": {"C2–C6": 1.51, "Ru1–O7": 2.05, "C6–O7": 1.36, "C6–C8": 1.43, "C8–C10": 1.44, "C10–C11": 1.51, "Ru1–O15": 2.1, "C10–O15": 1.35, "C16–C20": 1.51, "Ru1–O21": 2.02, "C20–O21": 1.28, "C20–C22": 1.41, "C22–C24": 1.4, "C24–C25": 1.51, "Ru1–O29": 2.02, "C24–O29": 1.29, "C30–C34": 1.52, "Ru1–O35": 2.05, "C34–O35": 1.43, "C34–C36": 1.51, "C36–C38": 1.45, "C38–C39": 1.51, "Ru1–O43": 2.03, "C38–O43": 1.27}, "bader_charge_e": -1.3, "bader_charges_e": {"Ru1": 1.44, "C2": -0.0, "C6": 0.48, "O7": -1.04, "C8": -0.09, "C10": 0.51, "C11": -0.02, "O15": -1.05, "C16": 0.02, "C20": 0.74, "O21": -1.08, "C22": -0.07, "C24": 0.73, "C25": 0.02, "O29": -1.08, "C30": 0.03, "C34": 0.33, "O35": -0.98, "C36": -0.16, "C38": 0.77, "C39": -0.0, "O43": -1.08}, "work_function_eV": {"the_layer_alone": 3.68, "with_it": 3.35}, "wavenumbers_cm-1": "26 43 46 62 73 75 80 82 91 98 112 125 130 132 172 177 185 190 197 202 213 223 228 236 241 247 251 256 262 283 290 304 314 338 376 386 420 425 430 444 449 481 498 526 532 536 562 598 609 614 622 641 666 687 761 770 779 784 842 853 892 920 926 931 946 977 980 987 994 995 999 1007 1010 1010 1012 1038 1079 1123 1166 1170 1185 1249 1253 1254 1311 1314 1335 1340 1342 1345 1346 1362 1382 1398 1403 1405 1414 1417 1418 1420 1422 1423 1434 1445 1449 1474 1499 1505 2639 2857 2865 2899 2917 2918 2920 2935 2942 2978 2980 2988 2995 3019 3023 3025 3029 3040 3041 3062 3097", "to_the_nearest_spectators_Å": ["H31–H(l) 2.05", "H14–N(l) 2.56", "H4–N(l) 2.58"], "structure_Å": "Ru1 0.00 0.00 2.96; C2 1.72 -3.59 2.67; H3 2.76 -3.94 2.78; H4 1.15 -4.38 2.15; H5 1.26 -3.44 3.66; C6 1.66 -2.24 1.98; O7 0.40 -1.73 1.93; C8 2.80 -1.38 2.10; H9 3.70 -1.84 2.53; C10 2.82 0.05 2.02; C11 4.04 0.76 2.55; H12 4.79 0.04 2.92; H13 3.70 1.42 3.38; H14 4.57 1.46 1.85; O15 1.69 0.80 2.02; C16 0.17 3.53 5.40; H17 -0.89 3.64 5.65; H18 0.38 4.24 4.58; H19 0.78 3.81 6.27; C20 0.45 2.12 4.93; O21 -0.28 1.74 3.95; C22 1.43 1.35 5.58; H23 1.93 1.81 6.43; C24 1.78 0.02 5.30; C25 2.78 -0.70 6.16; H26 2.31 -1.58 6.62; H27 3.18 -0.05 6.96; H28 3.61 -1.07 5.54; O29 1.32 -0.69 4.33; C30 -3.60 1.11 3.01; H31 -3.48 2.19 2.89; H32 -3.16 0.83 3.99; H33 -4.67 0.86 3.01; C34 -2.87 0.36 1.90; O35 -1.52 0.80 1.83; C36 -2.95 -1.14 2.03; H37 -3.99 -1.51 2.02; C38 -2.28 -1.77 3.15; C39 -2.76 -3.11 3.63; H40 -1.98 -3.59 4.25; H41 -3.01 -3.75 2.77; H42 -3.66 -2.99 4.25; O43 -1.36 -1.21 3.84; Ru(s) 2.92 -1.53 -0.07; Ru(s) 0.21 -1.56 -0.16; Ru(s) 1.60 0.83 -0.13; Ru(s) -3.72 0.77 -0.09; Ru(s) -1.14 0.81 -0.16; Ru(s) -2.51 -1.58 -0.13; H(l) -3.89 4.06 2.16; N(l) 4.34 3.91 1.18; N(l) -1.04 -5.35 1.20"}, "run_times": ["a search for a fragment's layers with the learned potential PET-MAD (162 atoms): 2,599 s on 16 vCPUs (AMD EPYC).", "anneals by molecular dynamics, and relaxations with a learned potential, and not DFT (118 atoms): 104 s on one shared H100.", "relaxations with a learned potential, and not DFT, 2 runs (118 to 161 atoms): 1 to 3 s each on one shared H100.", "rev-vdW-DF2 relaxation of a slab in our DFT code, 10 runs (118 to 161 atoms): 101 to 7,432 s each on 16 vCPUs (AMD EPYC, Intel Xeon).", "rev-vdW-DF2 single point on a slab in our DFT code, with a search for lower electronic states, 3 runs (118 atoms): 50 to 2,722 s each on 16 vCPUs (AMD EPYC, Intel Xeon).", "a search for a fragment's poses with the learned potential PET-MAD (143 atoms): 813 s on 16 vCPUs (AMD EPYC).", "a search for a fragment's poses among spectators with the learned potential PET-MAD (161 atoms): 1,049 s on 16 vCPUs (AMD EPYC).", "r²SCAN+rVV10 single point on a slab in our DFT code, with a search for lower electronic states, 2 runs (118 to 161 atoms): 401 to 496 s each on 16 vCPUs (AMD EPYC).", "optB88-vdW single point on a slab in our DFT code, with a search for lower electronic states, 2 runs (118 to 161 atoms): 131 to 187 s each on 16 vCPUs (AMD EPYC).", "RPBE single point on a slab in our DFT code, with a search for lower electronic states, 2 runs (118 to 161 atoms): 74 to 125 s each on 16 vCPUs (AMD EPYC).", "a run of our DFT code that needed more memory (161 atoms): 517 s on 16 vCPUs (AMD EPYC).", "rev-vdW-DF2 single point on a slab in our DFT code, with a search for lower electronic states (161 atoms): 589 s on 32 vCPUs (AMD EPYC).", "rev-vdW-DF2 force constants of an adsorbate by finite differences in our DFT code, 8 runs (161 atoms): 1,371 to 4,781 s each on 16 vCPUs (AMD EPYC, Intel Xeon)."]}